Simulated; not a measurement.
{"formula": "CaCo4P2", "space_group": "P4_2/mnm", "property": "optical response and colour of a metal", "method": {"name": "r²SCAN", "program": "dft", "known_error": "In our tests on 21 metals, its reflectance near 633 nm missed the measured one by 4 percentage points in the median, but by 19 to 28 in copper, TiN and AuAl₂, and in an earlier test by 38 in VN."}, "notes": ["The spectrum is that of independent particles, without local fields or spin–orbit coupling. The free electrons' damping isn't calculated, but taken as 0.1 eV. The transitions between bands are smeared by 0.1 eV, and their lifetimes, which would smooth peaks and dips, are left out.", "A reflectance is a flat surface's at normal incidence, and the colour is that of its mirror reflection in daylight. They and ε are means over polarisations. The film is free-standing and has that mean ε, and the sunlight is AM1.5G. The sphere is far smaller than the wavelength, and a value for a range is a mean over photon energy.", "These are the figures of the magnetic order that is given, and can change much with that order. The plasma energy and colour can be far off if the moments are false.", "The lowest plasmon is taken as the first energy at which ε₁ rises through zero with an ε₂ under 2, or under 5 if that zero is sharp. The strongest peak of energy loss can lie far higher. Over 8 eV ε₁ often grazes zero, so the plasmon can be many eV wide, and another zero could have counted. Its energy hasn't been tested against measurement.", "The remaining notes are on the crystal's structure and ground state.", "r²SCAN puts the magnetic metals Cr, Fe and Co too low in energy beside many of their compounds, so one that has been made can seem unstable, most of all where that element is among its competing phases.", "r²SCAN can give a metal moments that are too large, or that the real one lacks, and can choose the wrong order."], "caution": "The crystal's structure or ground state is in some doubt; see the notes after the results.", "structure": {"cell": {"a": 7.038, "c": 3.574}, "sites": [["Ca", "2a", 0, 0, 0], ["Co", "8i", 0.1584, 0.5795, 0], ["P", "4f", 0.2759, 0.2759, 0]], "relaxed_in": "r²SCAN", "starting_structure": "a calculated one from the Alexandria database"}, "values": {"unscreened_plasma_energy_of_free_electrons_eV": 2.23, "least_unscreened_plasma_energy_over_polarisations_eV": 1.59, "polarisation_of_plasmon_and_onset": "along c", "lowest_plasmon_eV": 18.37, "interband_onset_eV": null, "reflectance_percent": {"450 nm": 52, "550 nm": 52, "633 nm": 57, "650 nm": 58}, "permittivity_at_633_nm": {"ε1": -3.5, "ε2": 20}, "interband_ε2": {"0.5 eV": 53, "0.75 eV": 40, "1 eV": 42, "1.25 eV": 36, "1.5 eV": 32, "2 eV": 19, "3 eV": 12, "5 eV": 6.2}, "plasmonic_quality_−ε1/ε2_at_633_nm": 0.17, "colour_CIELAB": {"L*": 78, "a*": 3, "b*": 1, "C*": 3}, "sunlight_absorbed_by_an_opaque_piece_percent": 42, "daylight_through_a_10_nm_film_percent": 26, "width_of_hyperbolic_range_eV": 0.0, "absorption_of_a_small_sphere_in_water_um2_per_um3": {"400 to 700 nm": 17, "700 to 1350 nm": 4.2}, "mean_interband_ε2_from_800_to_2500_nm": 39}, "ground_state": {"method": "r²SCAN", "program": "dft", "energy_above_hull_meV_per_atom": 94, "magnetic_order": "antiferromagnetic", "kind_of_order_is_decided_in_this_method": false}, "notes_on_the_results": {"notes": ["The free electrons' plasma energy is 2.23 eV (1.6 across c and 3.1 along c). The plasmon is given for light polarised along c, where the crystal conducts best. That polarisation's ε₁ first rises through zero at 0.61 eV, but with an ε₂ of 56 that is too damped to count as a plasmon. The lowest zero that is sharp, or has little loss, is the plasmon at 18.37 eV.", "For light polarised along c, the ε₂ of the transitions between bands is already over 1 at 0.3 eV, the lowest energy that is looked at, so no onset is given. A clear window, in which it stays under 1 just above the plasmon, is looked for only where the plasmon lies under 5 eV.", "At 633 nm, depending on the polarisation, it reflects 58% across c and 54% along c, a contrast of 4 points.", "The absorption of a small sphere of it in water has no strong, clear peak between 0.5 and 5 eV, but rises to 53 μm² per μm³ by 5 eV. The sphere's plasmon needs ε₁ near −3.5 and a small ε₂.", "From 1.05 eV to 1.59 eV, ε₁ is negative for one polarisation and positive for another, and that is the widest of several such stretches. But to count as hyperbolic it has to be larger in size than ε₂ in both, and no such range is 0.05 eV wide. Within that stretch it comes nearest at 1.28 eV, where ε is 12 + 37i across c and −10 + 33i along c.", "The remaining notes are on the crystal's structure and ground state.", "The magnetic order is undecided, since the lowest states are too close to rank with confidence."]}, "run_times": {"this_property": ["r²SCAN single point with independent-particle optics (14 atoms, 504 k-points, 252-point k-mesh for the optics, 197 bands, k·p interpolation between the k-points, spin-polarised): 1.7 min on 16 vCPUs (AMD EPYC)."]}}